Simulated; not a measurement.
{"formula": "SrCoTeO5", "space_group": "C2/c", "property": "phonon spectrum", "method": {"name": "harmonic phonons by finite displacements in r²SCAN+U", "program": "Our DFT code for the forces and phonopy 4.13 for the interpolation, with our own scripts for the force constants and sums", "known_error": "In our tests of r²SCAN, 11 of 136 crystals with a measured structure had an imaginary mode, and in 7 crystals whose lowest mode was at 20i to 73i cm⁻¹, VASP's lay within 9 cm⁻¹ of it."}, "notes": ["The force constants are from frozen waves at 6 distinct wavevectors, on a superlattice that is at least 11 Å across.", "The LO–TO splitting is from Born charges and ε∞ found by perturbation theory in our DFT code with PBEsol+U, on the crystal as relaxed in PBEsol+U, with a U of 3.32 eV on Co, so the longitudinal modes and the highest frequency are less sure than the rest.", "The zone's boundary is listed only where a wave doubles the cell.", "A negative frequency is an imaginary one.", "Wavevectors q are in the reciprocal axes of the conventional cell. After ≡ comes the shortest equivalent one.", "The values leave out spin–orbit coupling.", "The remaining notes are on the crystal's structure and ground state.", "In our tests on oxides, the gap in r²SCAN with a U missed measured ones by 0.5 eV on average, and was about as often too wide as too narrow.", "r²SCAN+U can choose the wrong magnetic order, or give one to a crystal that really has none."], "caution": "Some of these results are doubtful; see the notes after them.", "values": {"has_imaginary_modes": true, "most_imaginary_frequency_cm-1": -18, "most_imaginary_at": "q = (1, 0, 0) ≡ (0, 1, 0)", "highest_frequency_cm-1": 786, "optical_frequencies_at_gamma_cm-1": [45, 66, 69, 121, 129, 145, 147, 165, 184, 189, 192, 199, 207, 212, 216, 226, 246, 247, 278, 284, 308, 327, 348, 367, 367, 388, 392, 400, 424, 448, 450, 458, 474, 484, 509, 605, 612, 623, 628, 643, 654, 719, 724, 728, 784], "frequencies_at_zone_boundary_cm-1": {"q = (1, 0, 0) ≡ (0, 1, 0)": [-18, 48, 75, 94, 100, 126, 126, 140, 151, 160, 161, 176, 187, 191, 196, 198, 206, 213, 235, 243, 256, 279, 292, 316, 318, 335, 357, 369, 392, 394, 406, 408, 453, 474, 476, 483, 484, 540, 612, 621, 632, 652, 670, 712, 719, 727, 728, 781], "q = (1/2, 1/2, 0)": [28, 67, 71, 92, 99, 100, 117, 126, 145, 156, 159, 175, 179, 184, 197, 201, 214, 218, 229, 247, 250, 283, 298, 309, 326, 338, 361, 370, 373, 398, 406, 414, 448, 458, 477, 481, 501, 525, 605, 617, 632, 648, 669, 694, 714, 723, 748, 784], "q = (1/2, 1/2, 1/2)": [44, 56, 79, 92, 103, 108, 124, 136, 150, 153, 160, 161, 176, 194, 205, 206, 218, 221, 225, 232, 252, 255, 328, 332, 337, 339, 351, 355, 382, 388, 408, 411, 450, 457, 478, 483, 492, 532, 607, 629, 637, 644, 650, 676, 720, 726, 770, 775], "q = (0, 0, 1/2)": [46, 46, 75, 75, 96, 96, 126, 126, 155, 155, 168, 168, 197, 197, 201, 201, 205, 205, 219, 219, 266, 266, 321, 321, 352, 352, 372, 372, 403, 403, 417, 417, 448, 448, 460, 460, 502, 502, 608, 608, 636, 636, 669, 669, 725, 725, 781, 781], "q = (1, 0, 1/2) ≡ (0, 1, 1/2)": [62, 62, 103, 103, 108, 108, 145, 145, 153, 153, 155, 155, 171, 171, 199, 199, 218, 218, 246, 246, 258, 258, 326, 326, 346, 346, 351, 351, 385, 385, 400, 400, 458, 458, 475, 475, 512, 512, 631, 631, 637, 637, 675, 675, 718, 718, 771, 771]}, "dispersion_cm-1": {"(ζ, 0, 0)": {"ζ = 0": [0, 0, 0, 45, 68, 69, 121, 129, 145, 147, 165, 184, 189, 198, 199, 212, 216, 224, 226, 246, 247, 284, 294, 308, 327, 359, 367, 367, 388, 392, 400, 424, 450, 458, 474, 484, 495, 509, 605, 613, 623, 629, 643, 708, 724, 727, 742, 784], "ζ = 1/2*": [35, 56, 74, 81, 96, 109, 125, 137, 138, 156, 160, 174, 176, 188, 200, 202, 209, 215, 224, 248, 252, 283, 298, 312, 324, 335, 367, 369, 378, 397, 406, 414, 446, 456, 474, 483, 510, 519, 613, 624, 632, 637, 661, 709, 712, 723, 743, 783], "ζ = 1": [-18, 48, 75, 94, 100, 126, 126, 140, 151, 160, 161, 176, 187, 191, 196, 198, 206, 213, 235, 243, 256, 279, 292, 316, 318, 335, 357, 369, 392, 394, 406, 408, 453, 474, 476, 483, 484, 540, 612, 621, 632, 652, 670, 712, 719, 727, 728, 781]}, "(0, ζ, 0)": {"ζ = 0": [0, 0, 0, 45, 66, 69, 121, 129, 145, 147, 165, 184, 189, 192, 201, 207, 212, 226, 232, 246, 256, 278, 285, 308, 331, 348, 367, 367, 388, 400, 410, 424, 448, 450, 463, 484, 509, 512, 605, 613, 623, 628, 654, 713, 719, 724, 733, 784], "ζ = 1/2*": [-29, 34, 57, 71, 99, 106, 129, 130, 146, 147, 162, 176, 176, 195, 200, 206, 212, 218, 237, 238, 259, 280, 290, 310, 327, 349, 354, 366, 390, 401, 405, 413, 448, 467, 469, 481, 497, 530, 609, 622, 630, 638, 653, 716, 719, 725, 732, 783], "ζ = 7/12*": [-29, 37, 63, 76, 101, 119, 130, 133, 145, 146, 162, 176, 176, 195, 198, 203, 212, 216, 237, 238, 259, 280, 290, 311, 326, 345, 355, 366, 390, 399, 406, 411, 449, 469, 472, 479, 495, 532, 610, 622, 630, 646, 653, 717, 719, 723, 732, 782], "ζ = 1": [-18, 48, 75, 94, 100, 126, 126, 140, 151, 160, 161, 176, 187, 191, 196, 198, 206, 213, 235, 243, 256, 279, 292, 316, 318, 335, 357, 369, 392, 394, 406, 408, 453, 474, 476, 483, 484, 540, 612, 621, 632, 652, 670, 712, 719, 727, 728, 781]}, "(0, 0, ζ)": {"ζ = 0": [0, 0, 0, 45, 69, 77, 121, 129, 145, 147, 165, 184, 189, 193, 199, 207, 212, 216, 226, 246, 247, 284, 308, 327, 333, 367, 367, 387, 392, 400, 404, 424, 450, 455, 458, 474, 484, 509, 605, 613, 623, 635, 643, 702, 724, 727, 759, 784], "ζ = 1/12*": [-4, 14, 25, 48, 72, 78, 117, 133, 141, 150, 165, 183, 188, 194, 199, 207, 211, 217, 225, 242, 250, 282, 310, 326, 332, 366, 367, 388, 390, 401, 404, 423, 450, 455, 457, 473, 485, 509, 605, 612, 624, 635, 643, 701, 723, 728, 760, 784], "ζ = 1/4*": [16, 38, 62, 66, 88, 89, 103, 133, 144, 157, 166, 177, 188, 199, 199, 206, 207, 213, 221, 231, 257, 274, 321, 324, 332, 364, 367, 382, 393, 406, 408, 421, 449, 453, 456, 468, 492, 508, 606, 611, 631, 636, 647, 694, 721, 727, 768, 784], "ζ = 1/2": [46, 46, 75, 75, 96, 96, 126, 126, 155, 155, 168, 168, 197, 197, 201, 201, 205, 205, 219, 219, 266, 266, 321, 321, 352, 352, 372, 372, 403, 403, 417, 417, 448, 448, 460, 460, 502, 502, 608, 608, 636, 636, 669, 669, 725, 725, 781, 781]}}, "density_of_states": {"bin_width_cm-1": 40, "percent_of_modes": [1, 5, 6, 9, 9, 10, 5, 3, 7, 7, 4, 7, 4, 1, 0, 7, 4, 3, 4, 3], "percent_imaginary": 0.1}, "mean_frequency_cm-1": null, "zero_point_energy_meV_per_atom": null, "vibrational_entropy_J_per_K_mol_atoms": null, "isochoric_heat_capacity_J_per_K_mol_atoms": null}, "structure": {"cell": {"a": 6.758, "b": 9.449, "c": 7.413, "beta": 112.81}, "sites": [["Sr", "4e", 0, 0.3336, 0.25], ["Co", "4e", 0, 0.6893, 0.25], ["Te", "4a", 0, 0, 0], ["O", "4e", 0, 0.0661, 0.25], ["O", "8f", 0.0944, 0.1889, 0.5863], ["O", "8f", 0.2056, 0.4471, 0.9244]], "relaxed_in": "r²SCAN+U (U = 2.3 eV on Co)", "starting_structure": "a calculated one from the Alexandria database"}, "ground_state": {"method": "r²SCAN+U", "program": "our DFT code", "energy_above_hull_meV_per_atom": 2, "magnetic_order": "antiferromagnetic"}, "notes_on_the_results": {"notes": ["There are imaginary modes at 1 of the 6 wavevectors that were calculated. The lowest calculated mode is 18i cm⁻¹ at the zone-boundary point q = (1, 0, 0) ≡ (0, 1, 0). It has 67% of its kinetic energy on Sr and 24% on O. Sr moves furthest. So the crystal would probably distort at 0 K, unless zero-point motion prevents it. Heat can make such a structure stable, which harmonic phonons can't show. The interpolation between the waves goes down to 29i cm⁻¹, which may be its own error.", "The optical frequencies at Γ are without the shift of the longitudinal modes, which takes none above the highest.", "The sums over the modes don't count as values, since they need every mode to be real. With every imaginary mode, which is 0.1% of all, taken as a real one of the same size, the sums over the zone give a mean frequency of 352 cm⁻¹, a zero-point energy of 65.4 meV per atom, and at 298 K an entropy of 20.9 and a heat capacity of 19.1 J/(K·mol of atoms). The lowest gap in the spectrum runs from 424 to 443 cm⁻¹.", "The forces are those of its calculated antiferromagnetic order at 0 K.", "The dispersion's lines are in the reciprocal axes of the conventional cell, and run from Γ up to the wave that doubles the primitive cell. A point with * is interpolated, which is least sure for the lowest branches, and can make a real mode imaginary. At ζ = 0 the longitudinal modes have their shift for that direction. A mode with * that lies below the lowest calculated one may be the interpolation's own error. Here the interpolation may well make the lowest modes too soft."]}, "run_times": {"this_property": ["Our DFT code, r²SCAN+U single point, 122 runs (spin-polarised): from 30 s (32 atoms, 64 k-points) to 1.8 min (64 atoms, 32 k-points) on 16 vCPUs (AMD EPYC), summing to 2.2 h.", "Our DFT code, PBEsol+U single point, 2 runs (32 atoms, 24 k-points, spin-polarised): 28 to 31 s each on 4 vCPUs (AMD EPYC).", "Our DFT code, PBEsol+U single point (32 atoms, 90 k-points, spin-polarised): 24 s on 16 vCPUs (AMD EPYC).", "Our DFT code, PBEsol+U search for the lowest filling of the orbitals (32 atoms, 8 k-points, spin-polarised, light settings): 89 s on 4 vCPUs (AMD EPYC).", "Our DFT code, PBEsol+U relaxation (32 atoms, 24 k-points, spin-polarised, 6 steps): 27 s on 16 vCPUs (AMD EPYC).", "Our DFT code, PBEsol+U single point with band energies, 2 runs (32 atoms, 90 k-points, spin-polarised): 22 s (bands at 10 k-points) and 36 s (bands at 70 k-points) on 16 vCPUs (AMD EPYC).", "Our DFT code, PBEsol+U DFPT permittivity and Born charges with their ground state (32 atoms, 48 k-points, further k-points of its own for the field's response, spin-polarised): 2.8 min on 16 vCPUs (AMD EPYC).", "phonopy, phonon spectrum and thermal properties from given force constants (16 atoms): 14 s on 4 vCPUs (Intel Xeon).", "phonopy, phonon density of states from given force constants (16 atoms): 5 s on 4 vCPUs (Intel Xeon).", "phonopy, phonon dispersion from given force constants (16 atoms): 2 s on 4 vCPUs (Intel Xeon).", "Together these used 36 vCPU-hours."]}}